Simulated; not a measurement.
{"formula": "P4ON6", "space_group": "Pnnm", "property": "point defect", "of": {"defect": "O vacancy"}, "method": {"name": "HSE06 supercell at one k-point, with the atoms held where r²SCAN left them after a search in PBEsol, and corrected for its size", "program": "VASP 6.6.1, with our DFT code for the band gap and the permittivities, and pydefect 0.10.1 for the correction", "known_error": "Seven anion vacancies' levels were 0.5 eV from measured ones on average."}, "notes": ["Charges from +2 to −2 were calculated, in a supercell of 88 atoms whose images lie 11.5 Å apart. There, at one mean-value k-point, away from Γ, VASP relaxed 13 defect structures with PBEsol, and then, with r²SCAN, the best at each charge that the defect held. A relaxation stops, often at its first step in the second functional, once it is predicted to gain under 4 meV more in the first or 8 meV in the second, and that gain is counted. One that runs out of steps may have up to 50 meV left. The size correction (after Kumagai and Oba) uses a static permittivity of 6.0 to 7.6 by axis.", "The remaining notes are on the crystal's structure and ground state.", "The gap in r²SCAN is typically 20 to 30% too narrow, by our tests."], "caution": "Some of these results are doubtful; see the notes after them.", "values": {"host_band_gap_eV": 6.02, "stable_charges": [2, 0, -1, -2], "further_charges_may_be_stable": true, "transition_levels": [{"charges": "+2/0", "above_valence_band_eV": 1.22, "below_conduction_band_eV": 4.8}, {"charges": "0/-1", "above_valence_band_eV": 4.16, "below_conduction_band_eV": 1.86}, {"charges": "-1/-2", "above_valence_band_eV": 4.33, "below_conduction_band_eV": 1.69}]}, "structure": {"cell": {"a": 6.115, "b": 6.859, "c": 6.839}, "sites": [["P", "4e", 0, 0, 0.1859], ["P", "4g", 0.2057, 0.36, 0], ["O", "2c", 0, 0.5, 0], ["N", "4g", 0.1021, 0.137, 0], ["N", "8h", 0.1754, 0.8795, 0.2986]], "relaxed_in": "r²SCAN", "starting_structure": "a calculated one from the Materials Project"}, "ground_state": {"method": "r²SCAN", "program": "our DFT code", "energy_above_hull_meV_per_atom": 0, "magnetic_order": "none"}, "notes_on_the_results": {"notes": ["VASP then ran HSE06 on five of the defect's structures and on the perfect cell, with the atoms held. Those are the states that were stable in r²SCAN or might become so, and the hybrid hasn't tested any other charge. The valence-band top is the perfect cell's highest level, moved by r²SCAN's step from its k-point to the true top, and the gap of 6.0 eV is HSE06's by our DFT code.", "As the Fermi level rises through the gap, the defect's charge goes from +2 to 0, then −1, then −2. (+2/0) lies 1.22 eV above the valence-band top and 4.80 eV below the conduction-band bottom. It takes more than one electron at once (negative U), and there the charge +1 lies 0.56 eV higher. (0/−1) lies 4.16 eV above the valence-band top and 1.86 eV below the conduction-band bottom. (−1/−2) lies 4.33 eV above the valence-band top and 1.69 eV below the conduction-band bottom.", "Counting from the valence-band top, the study from r²SCAN's energies, in the same gap, has (+2/0) at 1.26 eV; (0/−1) at 4.09 eV; (−1/−2) at 4.45 eV.", "At a charge of +2, its 2 nearest P (at first 1.58 Å away) move about 0.5 Å outwards. At a charge of 0, its 2 nearest P (at first 1.58 Å away) move about 0.3 Å inwards. At a charge of −1, with one unpaired electron and 60% of the atoms' spin on two P, its 2 nearest P (at first 1.58 Å away) move about 0.1 Å inwards. At a charge of −2, its 2 nearest P (at first 1.58 Å away) move by under 0.05 Å on average.", "The study in r²SCAN has these doubts, which the hybrid hasn't tested. With the Fermi level at the conduction-band bottom, N on O's site and a distant vacancy of N together cost 3.1 eV less, so there this vacancy may turn into such a pair.", "The charge −1 is stable by only 0.08 eV, which is within this method's error, so it may not be stable at all. HSE06 often makes so wide a gap too narrow, by a few tenths of an eV or, in the widest, by over 2 eV, so levels may lie further from one edge or both than is given, and one just inside the true gap may be missed."]}, "run_times": {"this_property": ["Our DFT code, r²SCAN single point (22 atoms, 36 k-points): 8 s on 4 vCPUs (AMD EPYC).", "Our DFT code, HSE06 single point with band energies (22 atoms, 3×3×3 k-mesh, bands at 7 k-points): 84 s on 16 vCPUs (AMD EPYC).", "Our DFT code, r²SCAN single point with band energies (22 atoms, 90 k-points, bands at 4 k-points): 13 s on 4 vCPUs (AMD EPYC).", "Our DFT code, r²SCAN DFPT Γ-point phonons, permittivity and Born charges with their ground state (22 atoms, 36 k-points, further k-points of its own for the field's response): 30 s on 16 vCPUs (AMD EPYC).", "pydefect, finite-size charge corrections, 18 runs: 2 to 3 s each on 4 vCPUs (AMD EPYC), summing to 40 s.", "Its runs, timed or not, include those on the perfect crystal, and the semilocal search for the defect's structures."]}}